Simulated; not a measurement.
{"formula": "Ca2CuSi", "space_group": "Amm2", "property": "orbital make-up of the electronic states", "method": {"name": "r²SCAN, with Löwdin's projections of the states", "program": "our DFT code", "known_error": "In our tests on 61 crystals, our DFT code and VASP agreed within 0.05 eV on a centre and 1 point on a share nine times in ten, but another choice of orbitals often changes a share by 10 to 60% of itself, and typically moves a centre by 0.1 eV, or by 0.3 for an early metal's d and 0.7 for a metal's p."}, "notes": ["Our DFT code projects the states on free atoms' orbitals, made orthogonal by Löwdin's method, and our own script averages over energy, so counts and shares are approximate.", "A shell's centre is the mean energy of the middle 80% of its filled states, over all its element's atoms, and its marks are the means around their 10% and 90% points. Its count includes its share of the bonds, so a formally empty shell has one too.", "Energies are from the Fermi level, and states are counted down to −12 eV, or −17 for Si 3p. A shell may have gaps between its marks, so its centre is a mean and needn't be a level. Weight in a distant band can pull a mark far out, and the centre too.", "Densities of states are of both spins, and are converged to about 5%, except beside narrow peaks and in dips. Those at the Fermi level are averaged over about 0.1 eV, so beside a steep edge they take in its tail.", "The rest of the states lies in shells that aren't named, such as most elements' outer s, or in no orbital, as between the atoms. Most metals' empty p shells aren't projected on, so their neighbours' counts and shares take in part of that weight.", "The empty d shell of Ca is projected on for the shares, and not for the counts.", "The d shell of Ca is wide enough to take in part of the neighbours' states, so its weight at the Fermi level can be too high."], "caution": "The crystal's structure or ground state is in some doubt; see the notes after the results.", "structure": {"cell": {"a": 4.27, "b": 4.569, "c": 9.896}, "sites": [["Ca", "2a", 0, 0, 0], ["Ca", "2b", 0.5, 0, 0.2899], ["Cu", "2a", 0, 0, 0.6892], ["Si", "2b", 0.5, 0, 0.5979]], "relaxed_in": "r²SCAN", "starting_structure": "a calculated one from the Alexandria database"}, "values": {"filled_shells": {"Cu 3d": {"electrons_per_atom": 9.8, "centre_eV": -3.39, "lower_mark_eV": -3.9, "upper_mark_eV": -2.7}, "Si 3p": {"electrons_per_atom": 4.1, "centre_eV": -2.22, "lower_mark_eV": -4.3, "upper_mark_eV": -0.7}}, "states_at_the_fermi_level_per_eV_per_atom": 0.47, "mean_states_per_eV_per_atom_in_ranges_from_the_fermi_level": {"−1.5 to 0 eV": 0.48, "−0.3 to 0 eV": 0.46, "0 to 0.3 eV": 0.52, "0 to 1.5 eV": 0.6}, "shares_at_the_fermi_level_percent": {"Ca 3d": 51, "Si 3p": 14, "Cu 3d": 3, "the rest": 32}, "states_at_the_fermi_level_per_eV_per_atom_of_its_element": {"Ca 3d": 0.48, "Cu 3d": 0.057, "Si 3p": 0.27}}, "ground_state": {"method": "r²SCAN", "program": "our DFT code", "energy_above_hull_meV_per_atom": 61, "magnetic_order": "none"}, "notes_on_the_results": {"notes": ["Within 1.5 eV of the Fermi level the density of states, per eV and atom and averaged over about 0.1 eV, is highest (0.80) at +1.35 eV. Within 1.5 eV of the Fermi level it is lowest (0.31) at −0.45 eV.", "The remaining notes are on the crystal's structure and ground state.", "Another structure of this formula, one from Alexandria in space group R3m, lies 27 meV per atom below the crystal."]}, "run_times": {"this_property": ["Our DFT code, r²SCAN single point with density of states, 2 runs (4 atoms, 648 k-points, 3,840-point k-mesh for the density of states): 15 to 21 s each on 16 vCPUs (Intel Xeon).", "Of these, the runs added for the analysis of the shells (methods run: r²SCAN) used 4.0 vCPU-minutes.", "Of these, the runs added for the analysis of the Fermi level (methods run: r²SCAN) used 5.6 vCPU-minutes.", "A calculation may also rest on runs that weren't added for it."]}}